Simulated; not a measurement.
{"formula": "SrCoNb2N4", "space_group": "Cmcm", "property": "orbital make-up of the electronic states", "method": {"name": "r²SCAN, with Löwdin's projections of the states", "program": "our DFT code", "known_error": "In our tests on 61 crystals, our DFT code and VASP agreed within 0.05 eV on a centre and 1 point on a share nine times in ten, but another choice of orbitals often changes a share by 10 to 60% of itself, and typically moves a centre by 0.1 eV, or by 0.3 for an early metal's d and 0.7 for a metal's p."}, "notes": ["Our DFT code projects the states on free atoms' orbitals, made orthogonal by Löwdin's method, and our own script averages over energy, so counts and shares are approximate.", "A shell's centre is the mean energy of the middle 80% of its filled states, over all its element's atoms, and its marks are the means around their 10% and 90% points. Its count includes its share of the bonds, so a formally empty shell has one too.", "What a shell has below the lowest energy that is counted, as in the 2s bands of N, O and F, is left out, so its count can be short.", "Energies are from the Fermi level, and states are counted down to −12 eV. A shell may have gaps between its marks, so its centre is a mean and needn't be a level. Weight in a distant band can pull a mark far out, and the centre too.", "Densities of states are of both spins, and are converged to about 5%, except beside narrow peaks and in dips. Those at the Fermi level are averaged over about 0.1 eV, so beside a steep edge they take in its tail.", "The rest of the states lies in shells that aren't named, such as most elements' outer s, or in no orbital, as between the atoms. Most metals' empty p shells aren't projected on, so their neighbours' counts and shares take in part of that weight.", "The empty d shell of Sr is projected on for the shares, and not for the counts.", "The d shell of Sr is wide enough to take in part of the neighbours' states, so its weight at the Fermi level can be too high.", "The remaining notes are on the crystal's structure and ground state.", "r²SCAN can give a metal moments that are too large, or that the real one lacks, and can choose the wrong order.", "r²SCAN puts the magnetic metals Cr, Fe and Co too low in energy beside many of their compounds, so this crystal's energy above the hull may be too high."], "caution": "The crystal's structure or ground state is in some doubt; see the notes after the results.", "values": {"filled_shells": {"Co 3d": {"electrons_per_atom": 7.5, "centre_eV": -3.05, "lower_mark_eV": -6.0, "upper_mark_eV": -0.8}, "Nb 4d": {"electrons_per_atom": 3.2, "centre_eV": -4.49, "lower_mark_eV": -6.7, "upper_mark_eV": -1.0}, "N 2p": {"electrons_per_atom": 4.2, "centre_eV": -4.75, "lower_mark_eV": -6.6, "upper_mark_eV": -1.8}}, "states_at_the_fermi_level_per_eV_per_atom": 0.11, "mean_states_per_eV_per_atom_in_ranges_from_the_fermi_level": {"−1.5 to 0 eV": 0.4, "−0.3 to 0 eV": 0.13, "0 to 0.3 eV": 0.2, "0 to 1.5 eV": 0.44}, "shares_at_the_fermi_level_percent": {"Nb 4d": 39, "Co 3d": 30, "N 2p": 24, "Sr 4d": 3, "the rest": 4}, "states_at_the_fermi_level_per_eV_per_atom_of_its_element": {"Sr 4d": 0.022, "Co 3d": 0.26, "Nb 4d": 0.17, "N 2p": 0.053}}, "structure": {"cell": {"a": 3.187, "b": 10.842, "c": 10.862}, "sites": [["Sr", "4c", 0, 0.1043, 0.25], ["Co", "4c", 0, 0.8359, 0.25], ["Nb", "8f", 0, 0.3684, 0.0516], ["N", "4a", 0, 0, 0], ["N", "4c", 0, 0.4299, 0.25], ["N", "8f", 0, 0.2679, 0.6059]], "relaxed_in": "r²SCAN", "starting_structure": "a calculated one from the Alexandria database"}, "ground_state": {"method": "r²SCAN", "program": "our DFT code", "energy_above_hull_meV_per_atom": 47, "magnetic_order": "antiferromagnetic"}, "notes_on_the_results": {"notes": ["Within 1.5 eV of the Fermi level the density of states, per eV and atom and averaged over about 0.1 eV, is highest (0.79) at −1.05 eV. It stays above half of that from −1.23 to −0.73 eV. Within 1.5 eV of the Fermi level it is lowest (0.082) at −0.05 eV.", "The remaining notes are on the crystal's structure and ground state.", "The ground state's bands, in r²SCAN, touch or overlap only slightly, and that functional can close a real gap."]}, "run_times": {"this_property": ["Our DFT code, r²SCAN single point with density of states, 2 runs (16 atoms, 576 k-points, 2,646-point k-mesh for the density of states, spin-polarised): 3.2 to 7.9 min each on 16 vCPUs.", "Of these, the runs added for the analysis of the shells (methods run: r²SCAN) used 2.1 vCPU-hours.", "Of these, the runs added for the analysis of the Fermi level (methods run: r²SCAN) used 51 vCPU-minutes.", "A calculation may also rest on runs that weren't added for it."]}}